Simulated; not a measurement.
{"formula": "GaAs", "space_group": "F-43m", "property": "a dopant's or impurity's charge states, levels and formation energy", "of": {"defect": "Fe on Ga's site"}, "series": ["Guests on Ga's site in GaAs (F-43m)", "Fe on Ga's site in different crystals"], "results": {"r²SCAN": {"method": {"name": "r²SCAN supercell at one k-point, searched from several starting structures in PBEsol, corrected for its size, and set against HSE06's band edges, with the energies of the states that are stable or nearly so from a larger supercell of 128 atoms at four k-points", "program": "VASP 6.6.1 for the supercells and the alignment of the band edges, and our DFT code for the host's permittivities, gap in HSE06 and competing phases, with our own scripts for the search, the relaxations and the size correction", "known_error": "As it's run here, against 45 measured levels of 3d metals on a site (19 in Si or Ge), this method was 0.21 eV off on average, or 17% of the gap (101% at worst), and mostly too high, where guessing mid-gap is 24% off. Any that it didn't find in the gap (8) count as at its edge. That missed our pass mark, since it often mistook the change from one guest to another. As it's run here, 30 levels of 3d metals were 0.19 eV from measured ones on average, or 22% of their mean depth, and mostly too high. Any that it didn't find in the gap (1) count as at its edge. The tests of the method as it's run here weren't blind: the calculation, and our rules for which values count, were refined after results on those cases had been seen, though nothing was fitted to them. With earlier builds and no larger supercell, a blind test passed our mark on 28 levels of Ti to Cu, nearly all in tetrahedral semiconductors, whose depths were 0.18 eV from measured ones on average (21% of the mean depth), though both in gaps of over 3.5 eV were 0.8 eV too high. Formation energies were checked only for 8 interstitial 3d metals in Si, and were 0.43 eV (16%) from measured ones on average, and mostly too low.", "formation_energies": "They are VASP's, all lowered by 0.01 eV, which is our DFT code's difference from it on single points at a charge of −1, each with its own elements. That is because VASP's PAW files here are lighter."}, "values": {"host_band_gap_in_HSE06_eV": 1.36, "stable_charges": [0, -1], "transition_levels": [{"charges": "0/-1", "above_valence_band_eV": 0.66, "below_conduction_band_eV": 0.7}], "formation_energy_with_fermi_level_at_valence_band_top_eV": {"0": 0.93, "-1": 1.59, "-2": 3.13}, "formation_energy_with_fermi_level_in_mid_gap_eV": 0.91, "growth_for_these_energies": {"favours_the_defect": "most", "chemical_potentials_from_elements_at_0_K_eV": {"Fe": -0.04, "Ga": -0.73}, "in_equilibrium_with": ["solid FeAs from the Materials Project"]}, "unpaired_electrons": {"0": 5, "-1": 4}}, "bader_charges": {"method": "Bader's partition of r²SCAN's density in our DFT code, on VASP's structures and spins, in units of e. They are usually much smaller than formal charges.", "by_the_cell's_charge": {"0": {"guest": 0.85, "atom_that_it_replaces": 0.77, "nearest_neighbours": [{"element": "As", "count": 4, "mean_charge": -0.79, "in_the_perfect_crystal": -0.77}]}, "−1": {"guest": 0.73, "atom_that_it_replaces": 0.77, "nearest_neighbours": [{"element": "As", "count": 4, "mean_charge": -0.81, "in_the_perfect_crystal": -0.77}]}}}, "second_code": {"method": "Our DFT code repeated the stable states in r²SCAN as single points on VASP's structures and spins, with its own PAW files and its own energies of the elements. It then searched each for a lower electronic state, with the spin free and the atoms held. The structures, the band edges, any change in a larger supercell and any hydrogen-like estimate are taken from the first calculation, so those aren't checked.", "levels_above_valence_band": {"(0/−1)": {"VASP_eV": 0.66, "dft_eV": 0.66, "difference_as_percent_of_the_gap": -0.4}}, "formation_energy_from_the_elements_in_mid_gap": {"VASP_eV": 1.61, "dft_eV": 1.6, "difference_as_percent": -0.6}, "search_by_charge": {"0": "It found no state more than 0.05 eV lower.", "−1": "It found no state more than 0.05 eV lower."}}}, "HSE06": {"method": {"name": "HSE06 supercell at one k-point, with the atoms relaxed from where r²SCAN left them after a search in PBEsol, and corrected for its size, with r²SCAN's changes of energy in a larger supercell of 128 atoms at four k-points", "program": "Our DFT code, after the semilocal runs in VASP 6.6.1, with our own scripts for the search, the relaxations and the size correction", "known_error": "As it's run here, against 45 measured levels of 3d metals on a site (19 in Si or Ge), this method was 0.18 eV off on average, or 16% of the gap (101% at worst), where guessing mid-gap is 24% off. Any that it didn't find in the gap (7) count as at its edge. That missed our pass mark, since it often mistook the change from one guest to another. As it's run here, 30 levels of 3d metals were 0.18 eV from measured ones on average, or 21% of their mean depth. Any that it didn't find in the gap (5) count as at its edge. The tests of the method as it's run here weren't blind: the calculation, and our rules for which values count, were refined after results on those cases had been seen, though nothing was fitted to them."}, "values": {"host_band_gap_eV": 1.36, "stable_charges": [0, -1], "transition_levels": [{"charges": "0/-1", "above_valence_band_eV": 0.37, "below_conduction_band_eV": 0.98}], "capture_of_a_carrier": {"charge_before": 0, "captures": "electron", "zero_phonon_line_eV": 0.98, "relaxation_energy_eV": 0.1, "mean_phonon_energy_meV": null, "huang_rhys_factor": null, "classical_barrier_to_nonradiative_capture_eV": null, "emission_peak_if_radiative_eV": 0.89, "emission_width_at_300_K_eV": 0.17}}}, "DD-RSH-CAM": {"method": {"name": "DD-RSH-CAM supercell at one k-point, with the atoms relaxed from where r²SCAN left them after a search in PBEsol, and corrected for its size, with r²SCAN's changes of energy in a larger supercell of 128 atoms at four k-points", "program": "Our DFT code, after the semilocal runs in VASP 6.6.1, with our own scripts for the search, the relaxations and the size correction", "known_error": "As it's run here, against 42 measured levels of 3d metals on a site (19 in Si or Ge), this method was 0.23 eV off on average, or 19% of the gap (89% at worst), where guessing mid-gap is 24% off. Any that it didn't find in the gap (7) count as at its edge. That missed our pass mark, since it often mistook the change from one guest to another. It gave no value for 3 more. As it's run here, 27 levels of 3d metals were 0.44 eV from measured ones on average, or 51% of their mean depth. We count that as a miss. Any that it didn't find in the gap (7) count as at its edge. It gave no value for 3 more, which may be the harder ones. The tests of the method as it's run here weren't blind: the calculation, and our rules for which values count, were refined after results on those cases had been seen, though nothing was fitted to them."}, "values": {"host_band_gap_eV": 1.57, "stable_charges": [0, -1], "transition_levels": [{"charges": "0/-1", "above_valence_band_eV": 0.42, "below_conduction_band_eV": 1.16}], "capture_of_a_carrier": {"charge_before": 0, "captures": "electron", "zero_phonon_line_eV": 1.16, "relaxation_energy_eV": 0.11, "mean_phonon_energy_meV": null, "huang_rhys_factor": null, "classical_barrier_to_nonradiative_capture_eV": null, "emission_peak_if_radiative_eV": 1.05, "emission_width_at_300_K_eV": 0.18}}}}, "formation_energy_from_the_elements_in_mid_gap": {"about": "The guest comes from its element at 0 K, and any atom that it replaces returns to its own, so no compound limits their chemical potentials. The Fermi level is in the middle of HSE06's gap, and each method has its own lowest charge there. The elements have r²SCAN's structures and magnetic orders in each method, but for weak moments and moves worth under 0.05 eV, and any change that r²SCAN found in a larger supercell is added in each. Unless it's noted otherwise, the r²SCAN and rev-vdW-DF2 values are VASP's, shifted by our DFT code's difference from it on single points in r²SCAN. The HSE06 value comes from the same code and supercells as its levels, with no dispersion forces. The rev-vdW-DF2 value comes from single points in VASP on r²SCAN's structures and spins, at each charge within 0.5 eV of the lowest in r²SCAN. HSE06's and rev-vdW-DF2's formation energies haven't been checked against measurements. HSE06's value rests on elemental Fe, and a hybrid is poorly suited to a magnetic metal.", "r²SCAN": {"program": "VASP, shifted towards our DFT code", "charge": -1, "energy_eV": 1.6}, "HSE06": {"program": "our DFT code", "charge": -1, "energy_eV": 1.02, "by_charge_with_fermi_level_at_valence_band_top_eV": {"0": 1.33, "−1": 1.7}}, "rev-vdW-DF2": {"program": "VASP, shifted towards our DFT code", "charge": -1, "energy_eV": 1.8}, "agreement": {"on_the_sign": "they agree", "spread_eV": 0.78, "spread_as_percent_of_the_mean_size": 53}}, "explaining_quantities": {"about": "These are for the first supercell, and the charges that came out stable, except those whose energy is only an estimate. Each functional relaxes from the last one's structure, and stops once it's predicted to gain under 8 meV more (16 in r²SCAN, after its first step), so distances may be a few hundredths of an Å off its own minimum, or still the last one's. One k-point can split bonds that should be equal, by as much as 6% for a soft centre in a narrow gap, and so a splitting of that size doesn't show a real distortion. A guest's move off its site may be false too. Orbitals are Kohn–Sham ones at the supercell's one k-point, which misses the band edges, and count from that functional's own valence-band top with no correction for the cell's charge, so they aren't transition levels. The nearest atoms needn't all be bonded.", "host_band_edges_on_r²SCAN's_structure_with_the_mean_potentials_aligned": {"r²SCAN": {"valence_band_top_eV": 0.0, "conduction_band_bottom_eV": 0.93}, "HSE06": {"valence_band_top_eV": -0.17, "conduction_band_bottom_eV": 1.19}}, "host_static_permittivity_in_r²SCAN_principal_values": [13.6, 13.6, 13.6], "r²SCAN": {"moments_and_shares": "within VASP's atomic spheres", "nearest_atoms_of_the_replaced_atom_Å": {"As": [2.45, 2.45, 2.45, 2.45]}, "by_charge": {"0": {"nearest_atoms_Å": {"As": [2.42, 2.43, 2.44, 2.44]}, "guest_off_its_site_Å": 0.05, "largest_move_of_a_host_atom_Å": 0.07, "the_cell's_moment_μB": 5, "moment_on_the_guest_μB": 3.58, "highest_filled_orbital": {"eV": 0.03, "percent_on_the_guest": 7}, "lowest_empty_orbital": {"eV": 0.61, "percent_on_the_guest": 80}}, "-1": {"nearest_atoms_Å": {"As": [2.41, 2.41, 2.42, 2.42]}, "guest_off_its_site_Å": 0.06, "largest_move_of_a_host_atom_Å": 0.08, "the_cell's_moment_μB": 4, "moment_on_the_guest_μB": 3.26, "highest_filled_orbital": {"eV": 0.38, "percent_on_the_guest": 87}, "lowest_empty_orbital": {"eV": 1.17, "percent_on_the_guest": 83}}}}, "HSE06": {"moments_and_shares": "Hirshfeld's and Voronoi's, in our DFT code", "nearest_atoms_of_the_replaced_atom_Å": {"As": [2.45, 2.45, 2.45, 2.45]}, "by_charge": {"0": {"nearest_atoms_Å": {"As": [2.44, 2.44, 2.45, 2.45]}, "guest_off_its_site_Å": 0.04, "largest_move_of_a_host_atom_Å": 0.05, "the_cell's_moment_μB": 5, "moment_on_the_guest_μB": 3.85, "highest_filled_orbital": {"eV": -0.1, "percent_on_the_guest": 3}, "lowest_empty_orbital": {"eV": 1.25, "percent_on_the_guest": 49}}, "-1": {"nearest_atoms_Å": {"As": [2.44, 2.44, 2.45, 2.45]}, "guest_off_its_site_Å": 0.05, "largest_move_of_a_host_atom_Å": 0.05, "the_cell's_moment_μB": 4, "moment_on_the_guest_μB": 3.52, "highest_filled_orbital": {"eV": 0.02, "percent_on_the_guest": 6}, "lowest_empty_orbital": {"eV": 2.22, "percent_on_the_guest": 31}}}}, "DD-RSH-CAM": {"moments_and_shares": "Hirshfeld's and Voronoi's, in our DFT code", "nearest_atoms_of_the_replaced_atom_Å": {"As": [2.45, 2.45, 2.45, 2.45]}, "by_charge": {"0": {"nearest_atoms_Å": {"As": [2.47, 2.47, 2.47, 2.47]}, "guest_off_its_site_Å": 0.04, "largest_move_of_a_host_atom_Å": 0.04, "the_cell's_moment_μB": 5, "moment_on_the_guest_μB": 4.23, "highest_filled_orbital": {"eV": -0.12, "percent_on_the_guest": 2}, "lowest_empty_orbital": {"eV": 1.62, "percent_on_the_guest": 55}}, "-1": {"nearest_atoms_Å": {"As": [2.48, 2.48, 2.49, 2.49]}, "guest_off_its_site_Å": 0.05, "largest_move_of_a_host_atom_Å": 0.05, "the_cell's_moment_μB": 4, "moment_on_the_guest_μB": 3.75, "highest_filled_orbital": {"eV": 0.0, "percent_on_the_guest": 4}, "lowest_empty_orbital": {"eV": 2.4, "percent_on_the_guest": 3}}}}}, "structure": {"host": {"relaxed_in": "r²SCAN", "relaxed_by": "our DFT code", "cell": {"a": 5.668}, "sites": [["Ga", "4a", 0, 0, 0], ["As", "4c", 0.25, 0.25, 0.25]], "starting_structure": "a measured one from the Crystallography Open Database"}, "defect_in_r²SCAN": {"supercell_vectors_Å": [[-8.502, 0.0, 8.502], [0.0, 8.502, 8.502], [-8.502, 8.502, 0.0]], "the_16_nearest_atoms_from_the_guest_by_charge_Å": {"0": [["As", -1.38, 1.43, -1.38], ["As", 1.38, 1.44, 1.38], ["As", 1.42, -1.37, -1.43], ["As", -1.43, -1.37, 1.42], ["Ga", 2.84, -2.79, -0.01], ["Ga", -0.01, -2.79, 2.84], ["Ga", 0.0, -2.79, -2.85], ["Ga", -2.85, -2.79, -0.01], ["Ga", 2.83, 0.06, 2.82], ["Ga", -2.83, 0.06, -2.83], ["Ga", -2.85, 0.06, 2.83], ["Ga", 2.83, 0.06, -2.85], ["Ga", -0.01, 2.88, 2.82], ["Ga", 2.82, 2.88, -0.01], ["Ga", -2.83, 2.87, 0.0], ["Ga", 0.0, 2.87, -2.83]], "-1": [["As", 1.41, -1.35, -1.41], ["As", -1.42, -1.35, 1.41], ["As", 1.37, 1.46, 1.36], ["As", -1.37, 1.45, -1.37], ["Ga", -0.03, -2.77, 2.82], ["Ga", 2.83, -2.78, -0.03], ["Ga", 0.02, -2.77, -2.83], ["Ga", -2.84, -2.77, 0.02], ["Ga", 2.8, 0.09, 2.81], ["Ga", -2.82, 0.09, -2.82], ["Ga", 2.82, 0.05, -2.84], ["Ga", -2.84, 0.05, 2.83], ["Ga", 0.02, 2.88, 2.81], ["Ga", 2.81, 2.88, 0.01], ["Ga", -0.03, 2.88, -2.82], ["Ga", -2.82, 2.88, -0.02]]}}}, "notes": {"on all the methods": ["Charges from +1 to −3 were calculated, in a supercell of 54 atoms whose images lie 12.0 Å apart. There, at one mean-value k-point, away from Γ, VASP relaxed 40 defect structures with PBEsol, and then, with r²SCAN, the best at each charge that the defect held. A relaxation stops, often at its first step in the second functional, once it is predicted to gain under 4 meV more in the first or 8 meV in the second (16 after its first step), and that gain is counted. One that runs out of steps may have up to 50 meV left. The size correction (after Kumagai and Oba) uses a static permittivity of 13.6. Of the structures in PBEsol, 16 began from random distortions, at charges of +1, 0, −1 and −2. Where PBEsol left other forms near the best there, the lowest few were relaxed in r²SCAN too. That stage found no clearly lower state that is counted.", "Only the nearest neighbours are listed, so longer bonds may be left out.", "Every value leaves out spin–orbit coupling, which in r²SCAN narrows the host's gap by 0.11 eV (11%).", "The host was relaxed with its symmetry kept. On a coarser k-mesh that both codes took, VASP's gap with the supercell's PAW files differs from our DFT code's in HSE06 by −0.016 eV (−1.2%), and in DD-RSH-CAM by −0.075 eV (−4.7%). The conduction-band bottom is set by our DFT code's gap, so depths below it from VASP's cells would change by as much against VASP's own.", "DD-RSH-CAM's share of exact exchange comes from the electronic permittivity in r²SCAN, and wasn't made self-consistent. Fitted to the screening in the random-phase approximation on r²SCAN's bands, its inverse range is 1.20 Å⁻¹.", "The search can still miss a lower structure. In 91 settled defects of a random sample, twelve further random starting structures at each charge that they held lowered the least energy at some Fermi level by over 0.1 eV in 11, in r²SCAN's first supercell. The median of those falls was 0.4 eV (17% of the gap), and the largest 1.9 eV. Counting unstable charges too, 27 of 424 states fell by over 0.1 eV. This record's values include no such further random structures.", "To scale any error here, 0.1 eV is 7.4% of this crystal's gap in HSE06. The tests and other runs of ours that the methods' notes cite mostly used earlier builds of the programs."], "on r²SCAN": ["Aligned by the mean electrostatic potential, HSE06's valence-band top lies 0.17 eV below r²SCAN's, and its conduction-band bottom 0.25 eV above r²SCAN's, whose gap is 0.93 eV with the supercell's settings. Unless it is said below, a deep level stays put while those edges move, so its depth changes by that edge's shift.", "With r²SCAN, VASP also relaxed the states that are stable or nearly so in a larger supercell, of 128 atoms whose images lie 16.0 Å apart, and corrected them likewise. That changed their energies by 0.00 eV at 0, +0.01 eV at −1 and −0.01 eV at −2. In that cell they and the perfect crystal were last relaxed with four k-points in place of one, which by itself changed their energies by up to 0.01 eV. The results include those changes, while the structures and the relaxation that follows a capture are the first cell's. Any other charge takes the change of the nearest one that was repeated. Counting from the valence-band top, the first cell alone gave (0/−1) at 0.65 eV.", "No positive state was found to be stable in the gap (though the crossing (+1/0) lies only 0.49 eV inside the valence band).", "At a charge of −1, with four unpaired electrons and 92% of the atoms' spin on one Fe, it has 4 As at 2.41 Å, where Ga had 4 As at 2.45 Å. At a charge of 0, with five unpaired electrons and 84% of the atoms' spin on one Fe, it has 4 As at 2.43 Å, where Ga had 4 As at 2.45 Å.", "At a charge of 0 the defect can capture an electron from the conduction-band bottom, which frees 0.70 eV. The atoms then move, by 1.0 amu^½ Å in mass-weighted distance, and give 0.13 eV to phonons, so the emission peaks at 0.56 eV. Of that relaxation, 0.04 eV is the correction for the cell's size, mostly for the ions' polarisation beyond it. The motion and its forces are only those within the cell. By the forces that set off that motion, the phonons' mean energy is 26 meV, and so the Huang–Rhys factor is 5.2. That makes the band 0.14 eV wide at half its height in the cold, and 0.20 eV at 300 K. The two states' parabolas cross 0.59 eV up, which is the classical barrier to capture without light. Any error in HSE06's gap passes into these energies. Stiff modes rule the phonons' mean energy, so the Huang–Rhys factor is a lower bound. This isn't the light of a transition within Fe's own d or f shells, which wasn't calculated. In our tests of an earlier version of this method in GaN, emission peaks were 0.15 to 0.9 eV too low, or 4 to 26% of its gap. This capture's relaxation rests on one k-point in the first supercell, and has no usable check on more. ", "Where Fe has a partly filled d or f shell, its levels are less sure, since r²SCAN misplaces such a shell.", "With the Fermi level at the valence-band top, the formation energy is 5.61 eV at a charge of −3. By these runs that charge is never stable, and in a larger cell the defect may not keep it.", "At a charge of +1, where it isn't stable, the last carriers may be the band's own, which only so small a cell holds near the defect.", "The chemical potentials rest on energies at 0 K in r²SCAN, by our DFT code, of the elements, the host and any competing phases, each relaxed within its symmetry and searched for lower magnetic states in small cells. Those phases were picked from lists of known and predicted crystals by earlier calculations and learned potentials' estimates, so one may have been missed. Unmeasured cells that seem to be only the host with a little of the guest weren't counted.", "The formation energy depends only on the difference between the two chemical potentials, and other pairs may give the same."], "on HSE06": ["Our DFT code then relaxed the perfect cell and eight of the defect's structures in HSE06, on the same lattice. The perfect cell's atoms hardly moved. The valence-band top is the perfect cell's highest level, moved by HSE06's step from its k-point to the true top, and the gap of 1.4 eV is HSE06's by our DFT code.", "At each structure's end our DFT code searched for a lower electronic state, with the net spin free. The atoms were held in that search, so it can miss a state that is lower only once they have moved. At a charge of +1 it found a state 0.35 eV lower, with a net moment of 4.0 μB, which isn't counted, since a carrier is in a band or a wide orbital there, which gains too much by exchange with itself in so small a cell.", "With r²SCAN, VASP also relaxed the states that are stable or nearly so in a larger supercell, of 128 atoms whose images lie 16.0 Å apart, and corrected them likewise. That changed their energies by 0.00 eV at 0, +0.01 eV at −1 and −0.01 eV at −2. In that cell they and the perfect crystal were last relaxed with four k-points in place of one, which by itself changed their energies by up to 0.01 eV. HSE06 wasn't run in that cell, and its energies at those charges are given the same changes. Any other charge takes the change of the nearest one that was repeated.", "As the Fermi level rises through the gap, the defect's charge goes from 0 to −1. (0/−1) lies 0.37 eV above the valence-band top and 0.98 eV below the conduction-band bottom. No positive state was found to be stable in the gap (though the crossing (+1/0) lies only 0.42 eV inside the valence band).", "Counting from the valence-band top, the study from r²SCAN's energies, in the same gap, has (0/−1) at 0.66 eV.", "At a charge of −1, with four unpaired electrons and 88% of the atoms' spin on one Fe, it has 4 As at 2.45 Å, where Ga had 4 As at 2.45 Å. At a charge of 0, with five unpaired electrons and 77% of the atoms' spin on one Fe, it has 4 As at 2.44 Å, where Ga had 4 As at 2.45 Å.", "In HSE06 some of the charge is in a band at a charge of −3, so that state is left out.", "The defect's own relaxation in HSE06 gained 0.11 eV at +1, 0.01 eV at 0, 0.03 eV at −1 and 0.02 eV at −2.", "At a charge of 0 the defect can capture an electron from the conduction-band bottom, which frees 0.98 eV. The atoms then move, by 1.0 amu^½ Å in mass-weighted distance, and give 0.10 eV to phonons, so the emission peaks at 0.89 eV. Of that relaxation, 0.03 eV is the correction for the cell's size, mostly for the ions' polarisation beyond it. The motion and its forces are only those within the cell. They relax too little within the cell for the phonons' energy to be told from noise, but by a classical estimate the band is 0.17 eV wide at half its height at 300 K. As it came, that energy is 28 meV, for a Huang–Rhys factor of 3.5, which is only for information. The two states' parabolas cross 2.0 eV up, which is the classical barrier to capture without light. Any error in HSE06's gap passes into these energies. This isn't the light of a transition within Fe's own d or f shells, which wasn't calculated. With so little relaxation the barrier can't be told from noise either. This hybrid's light, as it's calculated here, wasn't checked against measurement. This capture's relaxation rests on one k-point in the first supercell, and has no usable check on more. ", "Where Fe has a partly filled d or f shell, its levels are less sure, since its starting structures and spins come from semilocal functionals, and a hybrid too can misplace such a shell."], "on DD-RSH-CAM": ["Our DFT code then relaxed the perfect cell and eight of the defect's structures in DD-RSH-CAM, on the same lattice. The perfect cell's atoms hardly moved. The valence-band top is the perfect cell's highest level, moved by DD-RSH-CAM's step from its k-point to the true top, and the gap of 1.6 eV is DD-RSH-CAM's by our DFT code. DD-RSH-CAM's share of exact exchange falls from 100% at short range to 9% at long range, which is the inverse of the crystal's electronic permittivity, and is half way between at 0.4 Å.", "At each structure's end our DFT code searched for a lower electronic state, with the net spin free. The atoms were held in that search, so it can miss a state that is lower only once they have moved. At a charge of +1 it found a state 0.38 eV lower, with a net moment of 4.0 μB, which isn't counted, since a carrier is in a band or a wide orbital there, which gains too much by exchange with itself in so small a cell.", "With r²SCAN, VASP also relaxed the states that are stable or nearly so in a larger supercell, of 128 atoms whose images lie 16.0 Å apart, and corrected them likewise. That changed their energies by 0.00 eV at 0, +0.01 eV at −1 and −0.01 eV at −2. In that cell they and the perfect crystal were last relaxed with four k-points in place of one, which by itself changed their energies by up to 0.01 eV. DD-RSH-CAM wasn't run in that cell, and its energies at those charges are given the same changes. Any other charge takes the change of the nearest one that was repeated.", "As the Fermi level rises through the gap, the defect's charge goes from 0 to −1. (0/−1) lies 0.42 eV above the valence-band top and 1.16 eV below the conduction-band bottom. No positive state was found to be stable in the gap (though the crossing (+1/0) lies only 0.43 eV inside the valence band).", "Counting from the valence-band top, the study from r²SCAN's energies, in HSE06's gap of 1.4 eV, has (0/−1) at 0.66 eV. That puts (0/−1) 0.70 eV below HSE06's conduction-band bottom.", "At a charge of −1, with four unpaired electrons and 94% of the atoms' spin on one Fe, it has 4 As at 2.48 Å, where Ga had 4 As at 2.45 Å. At a charge of 0, with five unpaired electrons and 85% of the atoms' spin on one Fe, it has 4 As at 2.47 Å, where Ga had 4 As at 2.45 Å.", "In DD-RSH-CAM some of the charge is in a band at a charge of −2 and −3, so those are left out.", "The defect's own relaxation in DD-RSH-CAM gained 0.31 eV at +1, 0.03 eV at 0 and 0.09 eV at −1.", "At a charge of 0 the defect can capture an electron from the conduction-band bottom, which frees 1.16 eV. The atoms then move, by 1.0 amu^½ Å in mass-weighted distance, and give 0.11 eV to phonons, so the emission peaks at 1.05 eV. Of that relaxation, 0.03 eV is the correction for the cell's size, mostly for the ions' polarisation beyond it. The motion and its forces are only those within the cell. They relax too little within the cell for the phonons' energy to be told from noise, but by a classical estimate the band is 0.18 eV wide at half its height at 300 K. As it came, that energy is 28 meV, for a Huang–Rhys factor of 3.9, which is only for information. The two states' parabolas cross 2.5 eV up, which is the classical barrier to capture without light. Any error in DD-RSH-CAM's gap passes into these energies. This isn't the light of a transition within Fe's own d or f shells, which wasn't calculated. With so little relaxation the barrier can't be told from noise either. This hybrid's light, as it's calculated here, wasn't checked against measurement. This capture's relaxation rests on one k-point in the first supercell, and has no usable check on more. ", "Where Fe has a partly filled d or f shell, its levels are less sure, since its starting structures and spins come from semilocal functionals, and a hybrid too can misplace such a shell."]}, "run_times": ["HSE06 single point, with a search for lower states, in our DFT code (54 atoms): 215 s on 8 vCPUs (AMD EPYC).", "HSE06 relaxation, with a search for lower states, in our DFT code (54 atoms): 106 s on 8 vCPUs (AMD EPYC).", "HSE06 band edges of the host in our DFT code (2 atoms): 6 s on 16 vCPUs (AMD EPYC).", "HSE06 relaxation, with a search for lower states, in our DFT code, 2 runs (54 atoms): 36 to 66 s each on one H100.", "HSE06 relaxation, with a search for lower states, in our DFT code, 6 runs (54 atoms): 26 to 41 s each on one H200.", "DD-RSH-CAM single point, with a search for lower states, in our DFT code (54 atoms): 335 s on 8 vCPUs (AMD EPYC).", "DD-RSH-CAM relaxation, with a search for lower states, in our DFT code (54 atoms): 195 s on 8 vCPUs (AMD EPYC).", "DD-RSH-CAM band edges of the host in our DFT code (2 atoms): 8 s on 16 vCPUs (AMD EPYC).", "DD-RSH-CAM relaxation, with a search for lower states, in our DFT code, 8 runs (54 atoms): 53 to 140 s each on one H200.", "HSE06 single point, with a search for lower states, in our DFT code (54 atoms): 27 s on one H200.", "DD-RSH-CAM single point, with a search for lower states, in our DFT code (54 atoms): 59 s on one H100.", "HSE06 single point of a reference in our DFT code, 2 runs (1 to 4 atoms): 28 to 43 s each on 8 vCPUs (AMD EPYC).", "r²SCAN single point, with a search for lower states, in our DFT code, 3 runs (54 atoms): 45 to 250 s each on 8 vCPUs (AMD EPYC).", "r²SCAN single point of a reference in our DFT code, 2 runs (1 to 4 atoms): 4 s each on 8 vCPUs (AMD EPYC)."]}